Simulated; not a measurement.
{"series": "Be in the voids of amorphous equal alloys of Zr", "what_changes": "the other metal", "about": "These values are gathered from the members' own records, and the series may have further members that aren't given here. A pair of members is compared in the methods that have both. The methods disagree on it if two put it in opposite orders, each by more than any stated margin, and it's otherwise too close to tell if one is within that margin. Signs are counted likewise. A percentage is null where the mean size is within the margin. Agreement between methods doesn't show that they're right.", "quantities": [{"quantity": "the mean solution energy of an extra atom that was put into a void, against its element, in eV", "methods_and_checks": ["Plane-wave PAW DFT, on paths that a learned potential proposed, in cells of 100 to 120 atoms that learned potentials quenched. The other methods are single points on them, and PBEsol's and RPBE's are scaled to their own volumes. This missed its check. In 16 scored cases in glasses of metals alone, the main method's mean barrier was on average 48% from the measured activation energy of diffusion (Hahn et al., 1987; Dörner and Mehrer, 1991; Sharma et al., 1994; Faupel et al., 2003; Rigoni et al., 2024), and too low in all, where our mark was 20%. So these single hops' barriers and rates shouldn't be taken for those of long-range diffusion. Changes between guests in one glass were off by a mean of 0.18 eV, or 65% of their measured size, and 8 of the 8 over 0.3 eV had the right sign. Ag's mean barrier in CuZr was 32% over a doubtful measurement that we had set aside beforehand. No solution energy was checked. Sites differ, so in nitrides and carbides a case's mean solution energy has a standard error of about 0.24 eV (34% of its typical size), and its mean barrier one of 0.23 eV (18%). In other hosts those are 0.16 eV (26%) and 0.18 eV (16%)."], "members": [{"member": "amorphous Co₅₀Zr₅₀"}, {"member": "amorphous Ni₅₀Zr₅₀", "note": "Its record has doubts on 1 of 6 places.", "r²SCAN": -0.11, "PBEsol": -0.09, "RPBE": -0.11}, {"member": "amorphous Ru₅₀Zr₅₀", "note": "In 1 of 6 places it took a host atom's site. Its record has doubts on 1 of 6 places.", "r²SCAN": -0.58, "PBEsol": -0.62, "RPBE": -0.58}]}, {"quantity": "the mean barrier of the lowest single hop that was found from where it came to rest, in eV", "methods_and_checks": ["Plane-wave PAW DFT, on paths that a learned potential proposed, in cells of 100 to 120 atoms that learned potentials quenched. The other methods are single points on them, and PBEsol's and RPBE's are scaled to their own volumes. This missed its check. In 16 scored cases in glasses of metals alone, the main method's mean barrier was on average 48% from the measured activation energy of diffusion (Hahn et al., 1987; Dörner and Mehrer, 1991; Sharma et al., 1994; Faupel et al., 2003; Rigoni et al., 2024), and too low in all, where our mark was 20%. So these single hops' barriers and rates shouldn't be taken for those of long-range diffusion. Changes between guests in one glass were off by a mean of 0.18 eV, or 65% of their measured size, and 8 of the 8 over 0.3 eV had the right sign. Ag's mean barrier in CuZr was 32% over a doubtful measurement that we had set aside beforehand. No solution energy was checked. Sites differ, so in nitrides and carbides a case's mean solution energy has a standard error of about 0.24 eV (34% of its typical size), and its mean barrier one of 0.23 eV (18%). In other hosts those are 0.16 eV (26%) and 0.18 eV (16%)."], "members": [{"member": "amorphous Co₅₀Zr₅₀"}, {"member": "amorphous Ni₅₀Zr₅₀", "note": "Its record has doubts on 1 of 6 places.", "r²SCAN": 0.63, "PBEsol": 0.64, "RPBE": 0.62}, {"member": "amorphous Ru₅₀Zr₅₀", "note": "In 1 of 6 places it took a host atom's site. Its record has doubts on 1 of 6 places.", "r²SCAN": 1.14, "PBEsol": 1.15, "RPBE": 1.07}]}, {"quantity": "the mean energy at that hop's top, against the guest's element, in eV", "methods_and_checks": ["Plane-wave PAW DFT, on paths that a learned potential proposed, in cells of 100 to 120 atoms that learned potentials quenched. The other methods are single points on them, and PBEsol's and RPBE's are scaled to their own volumes. This missed its check. In 16 scored cases in glasses of metals alone, the main method's mean barrier was on average 48% from the measured activation energy of diffusion (Hahn et al., 1987; Dörner and Mehrer, 1991; Sharma et al., 1994; Faupel et al., 2003; Rigoni et al., 2024), and too low in all, where our mark was 20%. So these single hops' barriers and rates shouldn't be taken for those of long-range diffusion. Changes between guests in one glass were off by a mean of 0.18 eV, or 65% of their measured size, and 8 of the 8 over 0.3 eV had the right sign. Ag's mean barrier in CuZr was 32% over a doubtful measurement that we had set aside beforehand. No solution energy was checked. Sites differ, so in nitrides and carbides a case's mean solution energy has a standard error of about 0.24 eV (34% of its typical size), and its mean barrier one of 0.23 eV (18%). In other hosts those are 0.16 eV (26%) and 0.18 eV (16%)."], "members": [{"member": "amorphous Co₅₀Zr₅₀"}, {"member": "amorphous Ni₅₀Zr₅₀", "note": "Its record has doubts on 1 of 6 places.", "r²SCAN": 0.53, "PBEsol": 0.55, "RPBE": 0.51}, {"member": "amorphous Ru₅₀Zr₅₀", "note": "In 1 of 6 places it took a host atom's site. Its record has doubts on 1 of 6 places.", "r²SCAN": 0.56, "PBEsol": 0.53, "RPBE": 0.5}]}]}